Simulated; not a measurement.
{"formula": "La4Sn2P", "space_group": "C2/m", "property": "Bader charges", "method": {"name": "r²SCAN, with Bader's analysis of the density", "program": "our DFT code", "known_error": "In our tests on over 100 crystals, our DFT code's and VASP's mean charges of an element differed by 0.01 e in the median, and by about 0.3 e at most, in perchlorates, where our DFT code's match a calculation with all the electrons."}, "notes": ["Sites are numbered by element in the order of the structure's list, and are given only where an element's atoms differ by 0.05 e or more.", "A Bader charge is not an oxidation state: in a salt it's usually smaller, and in an alloy it also counts how the atoms share the space.", "Our own script averages the atoms' charges, and gives any maximum of the density on a bond between two like atoms of a non-metal or metalloid to those atoms.", "Electrons between the atoms, as in an electride, count as an atom's unless the density has a maximum there.", "The values leave out spin–orbit coupling.", "The remaining notes are on the crystal's structure and ground state.", "r²SCAN can give a metal moments that are too large, or that the real one lacks, and can choose the wrong order."], "caution": "The crystal's structure or ground state is in some doubt; see the notes after the results.", "structure": {"cell": {"a": 12.403, "b": 4.654, "c": 9.165, "beta": 122.4}, "sites": [["La", "4i", 0.0887, 0, 0.3678], ["La", "4i", 0.329, 0, 0.9256], ["Sn", "4i", 0.3712, 0, 0.3384], ["P", "2a", 0, 0, 0]], "relaxed_in": "r²SCAN", "starting_structure": "a calculated one from the Alexandria database"}, "values": {"mean_charges_e": {"La": 1.27, "Sn": -1.59, "P": -1.9}, "charges_of_unlike_sites_e": {"La1": 1.31, "La2": 1.23}, "mean_basin_volumes_Å3": {"La": 27.6, "Sn": 40.7, "P": 31.7}}, "ground_state": {"method": "r²SCAN", "program": "our DFT code", "energy_above_hull_meV_per_atom": 74, "magnetic_order": "ferromagnetic", "kind_of_order_is_decided_in_this_method": false}, "notes_on_the_results": {"notes": ["The remaining notes are on the crystal's structure and ground state.", "The magnetic order is undecided, since a rougher run with opposed spins, which are slight within the atomic spheres, ended near or below parallel spins and wasn't followed up."]}, "run_times": {"this_property": ["Our DFT code, r²SCAN single point with Bader charges (7 atoms, 450 k-points, spin-polarised): 51 s on 16 vCPUs (AMD EPYC)."]}}